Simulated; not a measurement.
{"formula": "TaMoSi", "space_group": "P-62m", "property": "electric field gradients and quadrupole couplings", "method": {"name": "r²SCAN", "program": "dft", "known_error": "In our tests on 74 crystals, 83 quadrupole couplings of various elements lay typically 10% from the measured ones, and within 25% four times in five, though small ones can be far off."}, "notes": ["The gradients are for atoms at rest. Vzz is the tensor's principal value of largest size. A coupling is the size of eQVzz/h, for the isotope's tabulated quadrupole moment Q (Stone, IAEA, INDC(NDS)-0833, 2021). A site's number counts its element's sites in the structure's order.", "Spin–orbit coupling is left out, which can move the gradients at and beside Ta. In our tests it moved some heavy elements' by next to nothing, and Bi's in Bi₂Se₃ by over half."], "caution": "Some of these results are doubtful; see the notes after them.", "structure": {"cell": {"a": 6.912, "c": 3.314}, "sites": [["Ta", "3f", 0.402, 0, 0], ["Mo", "3g", 0.7407, 0, 0.5], ["Si", "1a", 0, 0, 0], ["Si", "2d", "1/3", "2/3", 0.5]], "relaxed_in": "r²SCAN", "starting_structure": "a calculated one from the Open Quantum Materials Database"}, "values": {"sites": {"Ta": {"Vzz_1e21_V_per_m2": 18.6, "asymmetry": 0.39, "isotope": "181Ta", "quadrupole_coupling_size_MHz": 1425, "highest_NQR_line_MHz": 300}, "Mo": {"Vzz_1e21_V_per_m2": 4.23, "asymmetry": 0.8, "Vzz_axis": "along c", "isotope": "95Mo", "quadrupole_coupling_size_MHz": 2.25, "highest_NQR_line_MHz": 0.615}, "Si1": {"Vzz_1e21_V_per_m2": -0.72, "asymmetry": 0.0}, "Si2": {"Vzz_1e21_V_per_m2": 2.58, "asymmetry": 0.0}}}, "ground_state": {"method": "r²SCAN", "program": "dft", "energy_above_hull_meV_per_atom": 0, "magnetic_order": "none"}, "notes_on_the_results": {"notes": ["By Löwdin's projections, Mo's d orbitals hold 5.53 electrons, and dxy + dx²−y² − (dxz + dyz)/2 − dz² is +0.05, with z along the axis of Vzz. These counts move charge from anions to cations, so they compare only between sites with like neighbours, and to about 0.03 electron. A positive imbalance makes Vzz more positive, but uneven p orbitals, which aren't counted, often outweigh it.", "At Ta, Si1 and Si2, a coarser mesh of k-points may change the gradient by up to a quarter, or by 0.04 × 10²¹ V/m² where it is small."]}, "run_times": {"this_property": ["r²SCAN single point with electric field gradients (9 atoms, 3,600 k-points): 17 s on 16 vCPUs (AMD EPYC).", "r²SCAN single point with electric field gradients (9 atoms, 1,539 k-points): 23 s on 4 vCPUs (AMD EPYC).", "r²SCAN single point (9 atoms, 735 k-points): 18 s on 4 vCPUs (AMD EPYC).", "Together these used 7.3 vCPU-minutes."]}}